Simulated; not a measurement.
{"formula": "CsNpAu2Sb2", "space_group": "P-3m1", "property": "relaxed structure and formation energy", "method": {"name": "r²SCAN+rVV10", "program": "dft", "known_error": "On compounds of Pa to Cm in our tests, with or without rVV10, it missed over 50 measured formation enthalpies by 0.07 to 0.08 eV per atom and 147 volumes by 2.2% on average."}, "notes": ["A learned potential took the relaxation's first steps, and DFT finished it. No distortion of lower symmetry was looked for, except any that an order of spins or orbitals brings, so the crystal may be unstable against one.", "The hull is built from a list of measured and predicted phases of these elements, in the same method. Most of those were relaxed by a learned potential and then loosely by DFT, which in a few left the potential's cell as it was.", "In our tests the cohesive energies of 22 transition metals missed by 0.4 eV per atom on average, and a compound carries its elements' errors in proportion.", "In our tests the cohesive energies of Th to Cm missed by up to 1 eV per atom.", "The states at the Fermi level are averaged over about 0.1 eV.", "Our list of phases has no other structure of this formula, so none was compared.", "A partly filled 5f shell has several states in r²SCAN, and a calculation can end in one that is up to 0.1 eV per atom above the lowest, with another gap and another ranking of the magnetic orders. In our tests, r²SCAN's volumes for metals with moments on uranium, plutonium or americium ran from 6% too small to 15% too large.", "The moments on neptunium are the spins alone, without the orbital moment, which opposes the spin and is usually as large or larger. The real moments on neptunium, and their order, may be quite different, and in many such metals they vanish.", "Neptunium has no stable isotope, so this crystal is radioactive.", "r²SCAN+rVV10 can give a metal moments that are too large, or that the real one lacks, and can choose the wrong order."], "caution": "Some of these results are doubtful; see the notes after them.", "values": {"formation_energy_eV_per_atom": -0.669, "energy_above_hull_meV_per_atom": 0, "cohesive_energy_eV_per_atom": 3.82, "band_gap_eV": 0.0, "states_at_fermi_level_per_eV_per_atom": 0.13, "unenhanced_sommerfeld_coefficient_mJ_per_K2_per_mol_of_atoms": 0.3, "density_g_per_cm3": 9.11, "volume_Å3_per_atom": 30.6, "magnetic_order": "ferromagnetic", "kind_of_order_is_decided_in_this_method": false, "net_moment_μB_per_formula_unit": 4.06, "formation_energy_with_spin_orbit_eV_per_atom": -0.644, "band_gap_with_spin_orbit_eV": 0.0, "states_at_fermi_level_with_spin_orbit_per_eV_per_atom": 0.14, "dimensions_of_bonding": 3, "is_polar": false, "nearest_neighbours_Å": {"Au–Sb": 2.72, "Np–Au": 3.2, "Cs–Sb": 3.88}, "neighbours": {"Cs": "6 Sb at 3.88 Å, 6 Au at 4.14 Å and 6 Cs at 4.67 Å", "Np": "6 Au at 3.20 Å and 6 Sb at 3.40 Å", "Au": "3 Sb at 2.72 Å, 3 Np at 3.20 Å and 3 Cs at 4.14 Å [1 more Sb at 3.79 Å]", "Sb": "3 Au at 2.72 Å, 3 Np at 3.40 Å and 3 Cs at 3.88 Å [1 more Au at 3.79 Å]"}, "lowest_mixture_of_other_formulas": null, "energy_above_that_mixture_meV_per_atom": null}, "structure": {"cell": {"a": 4.667, "c": 9.732}, "sites": [["Cs", "1a", 0, 0, 0], ["Np", "1b", 0, 0, 0.5], ["Au", "2d", "1/3", "2/3", 0.3225], ["Sb", "2d", "1/3", "2/3", 0.7125]], "relaxed_in": "r²SCAN+rVV10", "before_relaxation": {"source": "a calculated one from the Alexandria database", "space_group": "P-3m1", "cell": {"a": 4.721, "c": 9.804}, "sites": [["Cs", "1a", 0, 0, 0], ["Np", "1b", 0, 0, 0.5], ["Au", "2d", "1/3", "2/3", 0.3325], ["Sb", "2d", "1/3", "2/3", 0.708]]}}, "notes_on_the_results": {"notes": ["The values with spin–orbit coupling rest on a further run, with no atom moved and the spins started along c. All the others leave it out. With Pa to Cm we haven't tested the coupling's effect on the formation energy against measurement, and it can differ much between functionals and between programs. The coupling's change in the states at the Fermi level is only rough, above all near a band's edge, since its tetrahedra aren't corrected for the bands' curvature.", "Spin–orbit coupling's changes are from two runs, with it and without it. The run without it is a repeat from larger moments, since a first one ended in another state. The run without it has the ground state's energy to within 3 meV per atom, and no repeat with it ended clearly lower, though a few starts can't rule out a lower state.", "The formation energy is relative to bcc Cs, α-Np, fcc Au and rhombohedral Sb.", "The magnetic order is undecided, since the lowest states are too close to rank with confidence.", "Its electrons could fill whole bands, but these overlap the next by at least 0.81 eV. DFT can miss strong correlation in the 5f bands of neptunium, so the real states at the Fermi level may be quite different."]}, "run_times": {"relaxation_and_ground_state": ["The learned potential PET-OMat, first guess at the structure, which DFT may not use (6 atoms): 10 s on 4 vCPUs (AMD EPYC).", "r²SCAN+rVV10 single point, 3 runs (6 atoms, spin-polarised): from 42 s (75 k-points) to 61 s (256 k-points, light settings) on 4 vCPUs (Intel Xeon), summing to 2.5 min.", "r²SCAN+rVV10 single point, 7 runs (spin-polarised): from 23 s (12 atoms, 128 k-points, light settings) to 4.1 min (24 atoms, 64 k-points, light settings) on 16 vCPUs (Intel Xeon), summing to 9.8 min.", "r²SCAN+rVV10 single point (24 atoms, 144 k-points, spin-polarised): 7.5 min on 32 vCPUs (AMD EPYC).", "r²SCAN+rVV10 relaxation (6 atoms, 243 k-points, spin-polarised, 6 steps): 61 s on 16 vCPUs (Intel Xeon).", "r²SCAN+rVV10 single point with band energies (6 atoms, 576 k-points, bands at 153 k-points, spin-polarised): 48 s on 16 vCPUs (Intel Xeon).", "r²SCAN+rVV10 single point with density of states (6 atoms, 108 k-points, 864-point k-mesh for the density of states, spin-polarised): 37 s on 16 vCPUs (Intel Xeon).", "r²SCAN+rVV10 single point with density of states (6 atoms, 108 k-points, 864-point k-mesh for the density of states, spin-polarised): 93 s on 4 vCPUs (Intel Xeon).", "r²SCAN+rVV10+SOC single point with density of states, 2 runs (6 atoms, 108 k-points, 864-point k-mesh for the density of states): 2.2 to 4.9 min each on 16 vCPUs (Intel Xeon).", "r²SCAN+rVV10+SOC single point with density of states (6 atoms, 108 k-points, 864-point k-mesh for the density of states): 4.6 min on 4 vCPUs (Intel Xeon).", "Together these used 9.8 vCPU-hours."]}}